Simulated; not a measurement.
{"formula": "Ba2AgO", "space_group": "P2_1/c", "property": "orbital make-up of the electronic states", "method": {"name": "r²SCAN+rVV10, with Löwdin's projections of the states", "program": "our DFT code", "known_error": "In our tests on 61 crystals, our DFT code and VASP agreed within 0.05 eV on a centre and 1 point on a share nine times in ten, but another choice of orbitals often changes a share by 10 to 60% of itself, and typically moves a centre by 0.1 eV, or by 0.3 for an early metal's d and 0.7 for a metal's p."}, "notes": ["Our DFT code projects the states on free atoms' orbitals, made orthogonal by Löwdin's method, and our own script averages over energy, so counts and shares are approximate.", "A shell's centre is the mean energy of the middle 80% of its filled states, over all its element's atoms, and its marks are the means around their 10% and 90% points. Its count includes its share of the bonds, so a formally empty shell has one too.", "What a shell has below the lowest energy that is counted, as in the 2s bands of N, O and F, is left out, so its count can be short.", "Energies are from the Fermi level, and states are counted down to −12 eV, or −17 for Ba 5p. A shell may have gaps between its marks, so its centre is a mean and needn't be a level. Weight in a distant band can pull a mark far out, and the centre too.", "Densities of states are of both spins, and are converged to about 5%, except beside narrow peaks and in dips. Those at the Fermi level are averaged over about 0.1 eV, so beside a steep edge they take in its tail.", "The rest of the states lies in shells that aren't named, such as most elements' outer s, or in no orbital, as between the atoms. Most metals' empty p shells aren't projected on, so their neighbours' counts and shares take in part of that weight.", "The empty d shell of Ba is projected on for the shares, and not for the counts.", "The d shell of Ba is wide enough to take in part of the neighbours' states, so its weight at the Fermi level can be too high.", "These states are calculated without spin–orbit coupling, which would split Ba 5p."], "structure": {"cell": {"a": 9.592, "b": 7.039, "c": 7.18, "beta": 100.49}, "sites": [["Ba", "4e", 0.0464, 0.2483, 0.0165], ["Ba", "4e", 0.3389, 0.5794, 0.3274], ["Ag", "4e", 0.3744, 0.0733, 0.3814], ["O", "4e", 0.0815, 0.534, 0.2657]], "relaxed_in": "r²SCAN+rVV10", "starting_structure": "a calculated one from the Alexandria database"}, "values": {"filled_shells": {"Ba 5p": {"electrons_per_atom": 5.9, "centre_eV": -14.06, "lower_mark_eV": -14.6, "upper_mark_eV": -13.4}, "Ag 4d": {"electrons_per_atom": 9.9, "centre_eV": -4.83, "lower_mark_eV": -5.3, "upper_mark_eV": -4.5}, "O 2p": {"electrons_per_atom": 5.3, "centre_eV": -3.83, "lower_mark_eV": -4.3, "upper_mark_eV": -3.3}}, "states_at_the_fermi_level_per_eV_per_atom": 0.53, "mean_states_per_eV_per_atom_in_ranges_from_the_fermi_level": {"−1.5 to 0 eV": 0.17, "−0.3 to 0 eV": 0.39, "0 to 0.3 eV": 0.54, "0 to 1.5 eV": 0.67}, "shares_at_the_fermi_level_percent": {"Ba 5d": 66, "O 2p": 3, "Ag 4d": 1, "the rest": 30}, "states_at_the_fermi_level_per_eV_per_atom_of_its_element": {"Ba 5d": 0.7, "Ag 4d": 0.023, "O 2p": 0.054}}, "ground_state": {"method": "r²SCAN+rVV10", "program": "our DFT code", "energy_above_hull_meV_per_atom": 86, "magnetic_order": "none"}, "notes_on_the_results": {"notes": ["Within 1.5 eV of the Fermi level the density of states, per eV and atom and averaged over about 0.1 eV, is highest (0.88) at +0.85 eV. Unaveraged, it is under 0.002, as in a gap or a very light band, from about −1.48 to −0.93 eV."]}, "run_times": {"this_property": ["Our DFT code, r²SCAN+rVV10 single point with density of states, 2 runs (16 atoms, 100 k-points, 700-point k-mesh for the density of states): 1.7 to 2.4 min each on 16 vCPUs (Intel Xeon).", "Of these, the runs added for the analysis of the shells (methods run: r²SCAN+rVV10) used 27 vCPU-minutes.", "Of these, the runs added for the analysis of the Fermi level (methods run: r²SCAN+rVV10) used 38 vCPU-minutes.", "A calculation may also rest on runs that weren't added for it."]}}